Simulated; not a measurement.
{"material": "RuAl(110) on YF₃(001) (β-YF₃ structure)", "family": "metal films on oxides and halides", "design": {"metal": "RuAl(110)", "substrate": "YF3(001)"}, "interface": "RuAl(110) on YF₃(001) (β-YF₃ structure)", "metal_structure": "caesium chloride", "model": "A clean film on a clean face, at 0 K. It is strained to a common cell with at least six of its atoms to a layer, and never to a smaller one or a multiple of that, even where the two lattices match, so it usually meets the face at many different sites. The work of adhesion is the work to part them, or twice the metal's surface energy if that is less. The contact angle follows from it by the Young–Dupré equation.", "method": "r²SCAN+rVV10 with PAW at 450 eV, in the DFT code. The learned potential PET-MAD searched for the face's reconstruction and the film's placing, and DFT relaxed the lowest that it found, with the ceramic's lower half held and the film's outer layers rigid. There is no dipole correction. Each material's crystal and surface energy, and an insulator's band edges, were calculated once beforehand, and aren't among this design's timed runs.", "check_against_measurements": {"summary": "The work of adhesion was compared with published wetting, mostly read at second hand (Harding 1970, Ogino 1973, Li 1992, Gladkikh 2015, and others). Nearly all is of liquid drops, whose works were divided by 0.78, the median ratio of the liquids' measured tensions to the calculated surface energies. On 46 pairs, changes were 0.73 J/m² off, against 0.84 for predicting none, but changes of substrate alone were no better than predicting none, and Fe, Co and Ni on silica came out about 1 J/m² too low. So the least change is supported only for a change of metal. A single contact angle, fitted to all pairs, does better, at 0.60. Pairs that reacted in the laboratory were left out, though some are allowed here, such as Ti on MgO. The angle was not scored, and the height and the barrier are unchecked. Three pairs that were found later, on Y₂O₃ and BaTiO₃, were missed by 0.4 to 0.6 J/m², and leave those figures nearly as they are. Only 16 of the listed crystals were compared, so the rest are unchecked, as are films of Sb, Bi and compounds.", "properties": {"work of adhesion": {"bar": "missed, with an error in a change of 0.73 J/m² where at most 0.45 was allowed, and 73% of signs right where 80% were needed", "least_change_taken_as_resolved": "0.8 J/m²"}}, "failed": {"a work of adhesion's change between two substrates": "an error in a change of 0.68 J/m², against a bar of 0.45 and 0.60 for predicting no change"}}, "warnings": ["The film is perfectly ordered, and none of its elements is let gather at a face. Its contact angle is only formal."], "work_of_adhesion_J_per_m2": 0.72, "work_to_part_J_per_m2": 0.72, "work_to_part_before_sides_relax_J_per_m2": 1.17, "work_to_part_by_PET_MAD_J_per_m2": 0.66, "contact_angle_degrees": 137, "metal_surface_energy_J_per_m2": 2.7, "ceramic_surface_energy_mean_of_both_faces_J_per_m2": 1.05, "first_layer_above_highest_ceramic_atom_angstrom": 1.97, "first_layer_to_nearest_ceramic_atom": {"Al–F": {"least_angstrom": 1.86, "mean_angstrom": 2.75}, "Al–Y": {"least_angstrom": 3.23, "mean_angstrom": 3.52}, "Ru–F": {"least_angstrom": 2.29, "mean_angstrom": 2.85}, "Ru–Y": {"least_angstrom": 2.82, "mean_angstrom": 3.54}}, "in_the_top_angstrom_of_a_cell_of_the_bare_face": "3 F and 1 Y", "area_angstrom2": 87.0, "film_principal_strains": [0.0496, -0.0548], "angle_as_laid_between_film_shortest_in_plane_bond_and_face_shortest_repeat_degrees": 32.8, "k_mesh": [3, 3, 1], "electron_barrier_with_HSE06_edges_eV": 4.16, "ceramic_HSE06_gap_on_its_mesh_eV": 10.32, "barrier_range_over_the_middle_atoms_eV": 0.9, "barrier_definition": "The bulk's HSE06 conduction edge, lined up on the electrostatic potential at the slab's middle atoms, less the slab's r²SCAN+rVV10 Fermi level. The range is the span of those atoms' line-ups. That span is between single sites of a thin, relaxed slab, and isn't the mean's error. In 173 test designs the innermost atoms alone moved the mean by at most about 0.25 eV.", "bulk_HSE06_and_r2SCAN_edges_seconds_on_16_CPUs": 31, "crystals": ["YF₃ is indexed in Pnma, with a = 6.364 Å, b = 6.838 Å, c = 4.347 Å, as DFT relaxed it. It started from the Crystallography Open Database's entry 4124705, which PET-MAD relaxed first.", "RuAl is indexed in Pm-3m, with a = 2.977 Å, as DFT relaxed it. It started from the Crystallography Open Database's entry 1527371, which PET-MAD relaxed first."], "structure_relaxed_by_PET_MAD": {"cell_angstrom": [[6.364, 6.838, 0.0], [-6.364, 6.838, 0.0], [0.0, 0.0, 27.648]], "elements": ["F", "F", "F", "F", "F", "F", "Y", "Y", "Y", "Y", "F", "F", "F", "F", "F", "F", "F", "F", "F", "F", "F", "F", "Y", "Y", "Y", "Y", "F", "F", "F", "F", "F", "F", "F", "F", "F", "F", "F", "F", "Y", "Y", "Y", "Y", "F", "F", "F", "F", "F", "F", "F", "F", "F", "F", "F", "F", "Y", "Y", "Y", "Y", "F", "F", "F", "F", "F", "F", "Al", "Al", "Al", "Al", "Al", "Al", "Al", "Ru", "Ru", "Ru", "Ru", "Ru", "Ru", "Ru", "Al", "Al", "Al", "Al", "Al", "Al", "Al", "Ru", "Ru", "Ru", "Ru", "Ru", "Ru", "Ru", "Al", "Al", "Al", "Al", "Al", "Al", "Al", "Ru", "Ru", "Ru", "Ru", "Ru", "Ru", "Ru", "Al", "Al", "Al", "Al", "Al", "Al", "Al", "Ru", "Ru", "Ru", "Ru", "Ru", "Ru", "Ru"], "positions_angstrom": [[2.521, 3.184, 5.501], [2.521, 10.023, 5.501], [-3.842, 7.071, 5.5], [2.522, 7.071, 5.5], [0.271, 5.128, 6.167], [0.271, 11.967, 6.167], [-2.383, 8.547, 6.3], [3.981, 8.547, 6.3], [2.376, 5.128, 6.665], [-3.988, 5.128, 6.665], [-0.283, 8.548, 6.825], [-0.283, 1.709, 6.825], [-2.026, 10.697, 6.897], [-2.026, 3.858, 6.897], [4.338, 6.398, 6.897], [-2.026, 6.398, 6.897], [1.156, 3.779, 8.04], [1.156, 10.618, 8.04], [1.156, 6.478, 8.039], [-5.208, 6.478, 8.039], [-3.347, 8.548, 8.199], [3.018, 8.548, 8.199], [-0.738, 11.967, 8.245], [-0.738, 5.129, 8.245], [0.832, 1.71, 8.853], [0.832, 8.548, 8.853], [3.321, 5.129, 8.955], [-3.043, 5.129, 8.955], [-1.056, 9.826, 9.094], [-1.056, 2.987, 9.094], [-1.056, 7.271, 9.094], [5.308, 7.271, 9.094], [2.195, 3.0, 10.271], [2.133, 9.804, 10.292], [-4.23, 7.279, 10.274], [2.209, 7.268, 10.262], [0.232, 5.106, 10.413], [0.206, 11.955, 10.399], [-2.338, 8.539, 10.546], [4.064, 8.551, 10.542], [2.509, 5.122, 11.049], [-4.02, 5.139, 10.957], [-0.133, 8.526, 11.147], [-0.12, 1.745, 11.172], [-1.999, 10.639, 11.44], [-2.15, 3.886, 11.384], [4.386, 6.408, 11.363], [-2.129, 6.405, 11.411], [1.252, 3.88, 12.538], [1.228, 10.726, 12.556], [1.272, 6.386, 12.42], [-5.2, 6.379, 12.586], [-3.336, 8.543, 12.54], [3.106, 8.536, 12.546], [-0.78, 11.951, 12.841], [-0.669, 5.112, 12.589], [0.947, 1.742, 13.177], [1.023, 8.524, 13.021], [3.458, 5.218, 13.444], [-2.503, 5.236, 13.909], [-0.743, 9.806, 13.81], [-0.887, 3.105, 13.581], [-0.656, 7.117, 13.619], [5.425, 7.239, 13.72], [4.221, 12.048, 15.727], [2.439, 8.121, 15.864], [7.043, 11.157, 15.856], [1.519, 13.048, 15.864], [-0.289, 9.187, 15.857], [-1.164, 14.031, 15.651], [3.321, 16.955, 15.902], [6.452, 13.592, 15.714], [4.778, 9.621, 15.836], [2.969, 5.693, 15.693], [3.782, 14.533, 15.911], [1.979, 10.546, 15.864], [1.13, 15.52, 15.942], [-0.669, 11.62, 15.914], [5.211, 14.036, 17.918], [3.379, 10.119, 17.918], [7.915, 13.07, 17.843], [2.463, 15.009, 17.986], [0.664, 11.111, 17.961], [6.057, 9.16, 17.959], [-2.131, 12.086, 17.905], [5.635, 11.61, 17.919], [3.826, 7.675, 17.905], [1.997, 17.48, 17.967], [2.925, 12.568, 17.918], [1.088, 8.658, 17.949], [0.154, 13.55, 17.92], [4.723, 16.477, 17.95], [4.272, 12.085, 20.042], [2.453, 8.178, 20.042], [6.999, 11.108, 20.042], [1.544, 13.062, 20.042], [-0.274, 9.154, 20.042], [-1.183, 14.039, 20.042], [3.363, 16.97, 20.042], [6.545, 13.551, 20.042], [4.726, 9.643, 20.042], [2.908, 5.735, 20.042], [3.817, 14.528, 20.042], [1.999, 10.62, 20.042], [1.09, 15.504, 20.042], [-0.729, 11.597, 20.042], [5.181, 14.039, 22.148], [3.363, 10.131, 22.148], [7.909, 13.062, 22.148], [2.453, 15.016, 22.148], [0.635, 11.108, 22.148], [6.09, 9.154, 22.148], [-2.092, 12.085, 22.148], [5.636, 11.597, 22.148], [3.817, 7.689, 22.148], [1.999, 17.458, 22.148], [2.908, 12.574, 22.148], [1.09, 8.666, 22.148], [0.18, 13.551, 22.148], [4.726, 16.481, 22.148]]}, "structure_relaxed_by_DFT": {"cell_angstrom": [[6.364, 6.838, 0.0], [-6.364, 6.838, 0.0], [0.0, 0.0, 27.648]], "elements": ["F", "F", "F", "F", "F", "F", "Y", "Y", "Y", "Y", "F", "F", "F", "F", "F", "F", "F", "F", "F", "F", "F", "F", "Y", "Y", "Y", "Y", "F", "F", "F", "F", "F", "F", "F", "F", "F", "F", "F", "F", "Y", "Y", "Y", "Y", "F", "F", "F", "F", "F", "F", "F", "F", "F", "F", "F", "F", "Y", "Y", "Y", "Y", "F", "F", "F", "F", "F", "F", "Al", "Al", "Al", "Al", "Al", "Al", "Al", "Ru", "Ru", "Ru", "Ru", "Ru", "Ru", "Ru", "Al", "Al", "Al", "Al", "Al", "Al", "Al", "Ru", "Ru", "Ru", "Ru", "Ru", "Ru", "Ru", "Al", "Al", "Al", "Al", "Al", "Al", "Al", "Ru", "Ru", "Ru", "Ru", "Ru", "Ru", "Ru", "Al", "Al", "Al", "Al", "Al", "Al", "Al", "Ru", "Ru", "Ru", "Ru", "Ru", "Ru", "Ru"], "positions_angstrom": [[2.521, 3.184, 5.501], [2.521, 10.023, 5.501], [-3.842, 7.071, 5.5], [2.522, 7.071, 5.5], [0.271, 5.128, 6.167], [0.271, 11.967, 6.167], [-2.383, 8.547, 6.3], [3.981, 8.547, 6.3], [2.376, 5.128, 6.665], [-3.988, 5.128, 6.665], [-0.283, 8.548, 6.825], [-0.283, 1.709, 6.825], [-2.026, 10.697, 6.897], [-2.026, 3.858, 6.897], [4.338, 6.398, 6.897], [-2.026, 6.398, 6.897], [1.156, 3.779, 8.04], [1.156, 10.618, 8.04], [1.156, 6.478, 8.039], [-5.208, 6.478, 8.039], [-3.347, 8.548, 8.199], [3.018, 8.548, 8.199], [-0.738, 11.967, 8.245], [-0.738, 5.129, 8.245], [0.832, 1.71, 8.853], [0.832, 8.548, 8.853], [3.321, 5.129, 8.955], [-3.043, 5.129, 8.955], [-1.056, 9.826, 9.094], [-1.056, 2.987, 9.094], [-1.056, 7.271, 9.094], [5.308, 7.271, 9.094], [2.196, 3.003, 10.238], [2.141, 9.809, 10.262], [-4.219, 7.278, 10.244], [2.211, 7.264, 10.23], [0.224, 5.11, 10.37], [0.231, 11.943, 10.341], [-2.336, 8.549, 10.553], [4.061, 8.544, 10.542], [2.517, 5.127, 11.058], [-4.01, 5.146, 10.97], [-0.113, 8.525, 11.104], [-0.111, 1.74, 11.129], [-1.995, 10.647, 11.364], [-2.15, 3.894, 11.353], [4.401, 6.405, 11.319], [-2.125, 6.414, 11.396], [1.234, 3.867, 12.478], [1.267, 10.736, 12.518], [1.248, 6.392, 12.374], [-5.229, 6.39, 12.522], [-3.376, 8.546, 12.497], [3.08, 8.519, 12.492], [-0.786, 11.917, 12.822], [-0.666, 5.115, 12.563], [0.917, 1.746, 13.17], [1.002, 8.536, 13.021], [3.434, 5.198, 13.314], [-2.474, 5.248, 13.863], [-0.789, 9.79, 13.602], [-0.905, 3.089, 13.494], [-0.66, 7.117, 13.592], [5.401, 7.225, 13.674], [4.17, 12.034, 15.7], [2.429, 8.11, 15.883], [7.04, 11.172, 15.863], [1.524, 13.053, 15.856], [-0.299, 9.205, 15.912], [-1.179, 14.041, 15.578], [3.339, 16.953, 15.889], [6.41, 13.594, 15.735], [4.749, 9.617, 15.832], [2.978, 5.685, 15.697], [3.779, 14.539, 15.886], [1.926, 10.549, 15.855], [1.122, 15.522, 15.983], [-0.685, 11.641, 15.978], [5.191, 14.034, 17.948], [3.356, 10.119, 17.937], [7.904, 13.067, 17.86], [2.472, 15.01, 18.015], [0.671, 11.109, 18.012], [6.039, 9.163, 17.993], [-2.166, 12.074, 17.968], [5.613, 11.607, 17.914], [3.837, 7.676, 17.911], [1.987, 17.469, 17.961], [2.915, 12.577, 17.922], [1.077, 8.655, 17.96], [0.126, 13.543, 17.895], [4.71, 16.476, 17.965], [4.262, 12.084, 20.043], [2.444, 8.177, 20.043], [6.99, 11.107, 20.043], [1.534, 13.061, 20.043], [-0.284, 9.154, 20.043], [-1.193, 14.038, 20.043], [3.353, 16.969, 20.043], [6.535, 13.55, 20.044], [4.717, 9.642, 20.044], [2.898, 5.734, 20.044], [3.808, 14.526, 20.044], [1.989, 10.619, 20.044], [1.08, 15.503, 20.044], [-0.738, 11.596, 20.044], [5.171, 14.038, 22.148], [3.353, 10.13, 22.148], [7.899, 13.061, 22.148], [2.444, 15.015, 22.148], [0.625, 11.107, 22.148], [6.08, 9.154, 22.148], [-2.102, 12.084, 22.148], [5.626, 11.596, 22.149], [3.808, 7.688, 22.149], [1.989, 17.457, 22.149], [2.898, 12.573, 22.149], [1.08, 8.665, 22.149], [0.171, 13.55, 22.149], [4.717, 16.48, 22.149]]}, "run_times": ["search of a film's placings with PET-MAD (120 atoms): 94 s on 16 vCPUs (Intel Xeon).", "r²SCAN+rVV10 relaxation of a slab, 5 runs (56 to 120 atoms): 56 to 363 s each on 16 vCPUs (AMD EPYC, Intel Xeon).", "r²SCAN+rVV10 levels of a slab (120 atoms): 60 s on 16 vCPUs (AMD EPYC)."]}